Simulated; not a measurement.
{"formula": "Fe4Ni3", "space_group": "P6/mmm", "property": "plasma frequency and Fermi velocity", "method": {"name": "r²SCAN", "program": "The DFT code and BoltzTraP2 26.3.1", "known_error": "In our tests on 28 metals, its plasma frequencies missed the measured ones by 13% in the median and were mostly too high, most of all in the magnets Fe and FeSn, at 1.7 and 2.6 times the measured."}, "notes": ["BoltzTraP2 interpolated the bands from 484 irreducible k-points. The sums over the Fermi surface are at 300 K, without spin–orbit coupling. The plasma frequency is Drude's, unscreened. All electrons are taken to have one mean free path λ, which isn't calculated. Correlations that make electrons heavier are left out.", "These are the figures of the magnetic order that is given, and can change much with that order.", "The remaining notes are on the crystal's structure and ground state.", "r²SCAN puts the magnetic metals Cr, Fe and Co too low in energy beside many of their compounds, so one that has been made can seem unstable, most of all where that element is among its competing phases.", "r²SCAN can give a metal moments that are too large, or that the real one lacks, and can choose the wrong order."], "caution": "The crystal's structure or ground state is in some doubt; see the notes after the results.", "values": {"plasma_frequency_eV": 5.69, "rms_fermi_velocity_1e5_m_per_s": 5.51, "resistivity_times_mean_free_path_1e-16_ohm_m2": 10.6, "lowest_plasma_frequency_eV": 5.63, "highest_plasma_frequency_eV": 5.82, "resistivity_times_mean_free_path_along_best_axis_1e-16_ohm_m2": 8.81, "resistivity_times_mean_free_path_along_worst_axis_1e-16_ohm_m2": 11.8, "spin_polarisation_of_current_percent": 68}, "structure": {"cell": {"a": 4.565, "c": 4.488}, "sites": [["Fe", "2c", "1/3", "2/3", 0], ["Fe", "2e", 0, 0, 0.2448], ["Ni", "3g", 0.5, 0, 0.5]], "relaxed_in": "r²SCAN", "starting_structure": "a calculated one from the Alexandria database"}, "ground_state": {"method": "r²SCAN", "program": "dft", "energy_above_hull_meV_per_atom": 87, "magnetic_order": "ferromagnetic"}, "notes_on_the_results": {"notes": ["The plasma frequency is 5.63 eV in the ab plane and 5.82 along c, with a root mean square of 5.69.", "The resistivity times λ is 11.8 × 10⁻¹⁶ Ω m² in the ab plane and 8.81 along c, with a harmonic mean of 10.6.", "The mean plasma frequency is 5.22 eV for the majority spin and 2.27 eV for the minority spin, which add in squares. In these sums the two spins have 0.13 and 0.34 states per eV and atom, with root-mean-square velocities of 9.58 and 2.58 × 10⁵ m/s. With one relaxation time, the current's spin polarisation is 68%, in favour of the majority spin.", "The remaining notes are on the crystal's structure and ground state.", "Another structure of this formula, one from Alexandria in space group P-1, lies 58 meV per atom below the crystal."]}, "run_times": {"this_property": ["r²SCAN single point with band energies (7 atoms, 11×11×11 k-mesh, bands at 84 k-points, spin-polarised): 32 s on 4 vCPUs (AMD EPYC).", "r²SCAN single point with band energies, 4 runs (7 atoms, 11×11×11 k-mesh, spin-polarised): from 12 s (bands at 216 k-points) to 17 s (bands at 320 k-points) on 16 vCPUs (AMD EPYC), summing to 61 s.", "BoltzTraP2, band interpolation and Boltzmann transport, 3 runs (7 atoms, 11 bands): from 27 s (216 irreducible k-points) to 29 s (484 irreducible k-points) on 4 vCPUs (AMD EPYC), summing to 84 s.", "Together these used 24 vCPU-minutes."]}}